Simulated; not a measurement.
{"formula": "CrGeS3", "space_group": "P2_1/m", "property": "magnetocrystalline anisotropy and orbital moments", "method": {"name": "r²SCAN with spin–orbit coupling, in the projected form, by second variation", "program": "dft", "known_error": "On insulators with first-row d³ or high-spin d⁵ ions in our tests, it missed the measured anisotropy by up to 0.35 meV per magnetic atom. On eight of those in the DFT code, second variation missed by up to 0.13 meV, which was half of that crystal's measured value, and gave the wrong sign for one with a tiny anisotropy. r²SCAN has no unique form for spins that can tilt. On 60 random magnets with small cells, in the DFT code but with older PAW data and coarser k-meshes, the spin–orbit part in its multicollinear form, which we trust less, differed from the projected form's by a median of 21%, and had the other sign for 6. In the projected form, second variation came within 10% of self-consistent runs for 56 of the 58 of those that had both."}, "notes": ["In the calculated order, spins are opposed in all of the Cr–Cr pairs at 3.43 Å and in none at 3.50 Å. The real crystal's pattern can be another.", "The anisotropy is for 0 K, and includes the dipolar energy. We haven't tested the orbital moments against measurements.", "An element's sites are numbered as they come in the structure.", "The remaining notes are on the crystal's structure and ground state.", "r²SCAN+rVV10 can choose the wrong magnetic order, or give one to a crystal that really has none."], "caution": "Some of these results are doubtful; see the notes after them.", "values": {"anisotropy_constant_MJ_per_m3": 0.038, "anisotropy_energy_meV_per_magnetic_atom": 0.022, "easy_axis": "b", "hard_axis": "[−0.55 0 1]", "direction_is_clear_of_the_known_error": false, "orbital_moments_μB": {"spins along b": {"Cr": -0.016}, "spins along [1 0 0.29]": {"Cr": -0.015}}}, "structure": {"cell": {"a": 6.154, "b": 3.502, "c": 8.703, "beta": 91.22}, "sites": [["Cr", "2e", 0.0748, 0.25, 0.1621], ["Ge", "2e", 0.4291, 0.25, 0.7968], ["S", "2e", 0.081, 0.25, 0.6901], ["S", "2e", 0.3929, 0.25, 0.3286], ["S", "2e", 0.7599, 0.25, 0.99]], "relaxed_in": "r²SCAN+rVV10", "starting_structure": "a calculated one from the Alexandria database"}, "ground_state": {"method": "r²SCAN+rVV10", "program": "dft", "energy_above_hull_meV_per_atom": 46, "magnetic_order": "antiferromagnetic"}, "notes_on_the_results": {"notes": ["Spin–orbit coupling is added to the collinear state by second variation. In r²SCAN the spin moments within atomic spheres are Cr ±2.70, Ge ±0.09, S1 ±0.11, S2 ±0.08, S3 ±0.04 μB. Without spin–orbit coupling, and on a rough k-mesh, the gap is about 0.3 eV.", "The easiest direction comes out as b. Spins along [1 0 0.29] cost 0.0223 meV per magnetic atom more, and along [−0.55 0 1], the hardest, 0.0684. The barrier between the first two is K = 0.0381 MJ/m³. K is less than semilocal functionals usually miss by in an insulator, so which direction is easier isn't settled.", "In meV per magnetic atom, the energy along [1 0 0.29] less that along b is made of −0.0057 from spin–orbit coupling in second variation and +0.0280 from the dipolar fields between the atoms (without a sample's shape). Half the change in each element's spin–orbit energy is Cr −0.0204, Ge +0.0292, S −0.0140. That splits what two elements cause together equally between them, and would add up to the first part if second order were exact.", "Orbital moments are means over a site's atoms, projected on orthogonalised (Löwdin) atomic orbitals, in second variation, and positive where parallel to the atom's spin.", "The elements' parts nearly cancel, so second variation may be far off a self-consistent result.", "The dipolar part is summed over the spin density of the run without spin–orbit coupling. It leaves out each atom's field on itself, taking an atom to be all the points that lie nearest to it. With touching spheres as the atoms, it would be +0.0273 meV per magnetic atom, in place of +0.0280.", "In its projected form, r²SCAN sees the spin density only along the direction that is being tested, so a tilt of the spins away from that direction has no exchange field.", "The finest k-mesh has 560 points, with a smearing of 0.05 eV. The directions are compared by their free energies at that smearing. The PAW data and the cutoff, of 528 eV, are the defaults of the DFT code.", "The remaining notes are on the crystal's structure and ground state.", "Another structure of this formula, one built by analogy with a form of CrGeTe₃, in space group R-3, lies 17 meV per atom below the crystal.", "Against the structure on which the magnetic orders were first compared, the lowest one's relaxation strains the crystal by up to 1.3% and shifts atoms by up to 0.08 Å.", "Calculated moments can open a gap as narrow as this crystal's in one that is really a metal, as r²SCAN's do in TaSe₂, though a real gap may also be wider."]}, "run_times": {"this_property": ["r²SCAN single point (20 atoms, 70 k-points, spin-polarised): 20 s on 8 vCPUs (Intel Xeon).", "NumPy and SciPy, dipolar sum over the spin density: 12 s on 8 vCPUs (Intel Xeon).", "r²SCAN single point with force-theorem magnetic anisotropy, continued from the converged state, 2 runs (20 atoms, 70 k-points, spin-polarised): 71 s and 4.0 min (560-point k-mesh for the non-self-consistent bands) on 8 vCPUs (Intel Xeon).", "Together these used 46 vCPU-minutes."]}}